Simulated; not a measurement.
{"material": "amorphous SiO₂/largely crystalline HfO₂ with an oxide layer of 50% Lu and 50% Mg", "family": "dipole layers between amorphous silica and largely crystalline hafnia", "design": {"dopant": "Mg", "codopant": "Lu", "share": 50}, "added_cations_1e14_per_cm2": {"Lu": 3.63, "Mg": 3.63}, "method": "Learned potentials made this structure. NEP89 quenched the two films, and PET-MAD relaxed them, and then, with every mass set to 25 u, melted the middle of the stack at 5000 K, held it at 3200 K for 4.5 ps, cooled it to 1400 K in 9 ps and then to 100 K, and relaxed it. r²SCAN at 500 eV (PAW, Γ point, dipole correction) then relaxed it for up to 12 steps, towards 0.12 eV/Å. Atoms tagged 0 stayed where the potentials put them, and those tagged 2 moved as one body. The undoped stacks' and crystalline oxides' values were calculated beforehand in the DFT code, with the same PAW files. A threshold shift is the vacuum step of a blank, which is the same stack with a layer of HfO₂, less this stack's.", "check_against_measurements": "This method missed its check: for six elements, differences between mean shifts were 0.32 V off, where 0.25 was allowed and predicting no change gives 0.44. That supports a large change's direction, and not its size. The other quantities are unchecked. No measured shift was compared for Lu.", "limits": "There is no silicon channel, gate metal or fixed charge, and the layer was put at the interface by hand. The potentials have no explicit long-range electrostatics. PET-MAD's energies favour large dipoles more than r²SCAN's do, so it probably exaggerates differences between layers. The slab's free faces can set its gap. The melt's height is fixed by an assumed volume for each oxide, which the added thickness mostly repeats.", "note": "This is one small glass. Its step scatters from glass to glass by 0.6 to 1.2 V, depending on the layer, so only the mean of many is a prediction. A state's shares are as the DFT code divides it among the atoms, and another division would give other shares.", "zero_of_the_shifts": "The blank only adds HfO₂ to HfO₂, which should shift nothing, yet its vacuum step lies 0.26 ± 0.05 V from that of the stack with no layer, for an unknown cause. So the zero of these shifts is unsure by about that much, and those from the blank were mostly more negative than the measured ones.", "threshold_shift_of_all_cells_V": {"mean": -0.289, "standard_error": 0.077, "cells": 128, "mean_from_the_stack_with_no_layer": -0.025}, "r2SCAN": {"vacuum_step_hafnia_less_silica_eV": -0.722, "slab_gap_eV": 4.058, "highest_filled_state_shares": {"O": 0.95, "Si": 0.0, "Hf": 0.04, "Mg": 0.0, "Lu": 0.0}, "lowest_empty_state_shares": {"O": 0.47, "Si": 0.0, "Hf": 0.51, "Mg": 0.0, "Lu": 0.01}, "threshold_shift_V": -0.026, "largest_force_left_eV_per_angstrom": 0.171, "dopants": {"Lu": {"effective_coordination_number": 4.79, "oxygen_bond_angstrom": 2.157, "share_of_its_oxygens_on_Si": 0.24, "share_of_its_oxygens_on_Hf": 0.82}, "Mg": {"effective_coordination_number": 3.87, "oxygen_bond_angstrom": 2.004, "share_of_its_oxygens_on_Si": 0.91, "share_of_its_oxygens_on_Hf": 0.09}}, "Si_O_Si_bridges": 41, "oxygens_on_one_Si": 14, "O_O_bonds": 0}, "structure_from_the_learned_potentials": {"cell_angstrom": [10.5, 10.5, 29.0], "elements": "O Si Si O Si Si O O O O O O O O Si Si O Si O O Si O Si O O O O O O O O O Si Si Si Si O Si O O O O O O O O O Si Si Si O O Si O Si Si Si O O Si O Si O O O O O O O O Si O O O O Hf O Hf Hf O O Hf O O Hf O O O O O O O O O Hf O O O O Hf Hf O Hf Hf Hf O O Hf O Hf O O Hf Hf Hf O Hf O Hf Hf O Hf O O O O O O O O O O O O Hf O O Hf O O Hf Hf O O Mg O Mg O O O O O O Lu O Lu Lu O Mg Lu O Mg", "tags": "001111010100100111101010100001111000001110011111100001000101111000001001212112212111211222221112121212211222212222211212111111122121111222211212111111111111111111", "positions_angstrom": [[3.792, 8.636, 7.882], [7.759, 6.128, 6.149], [9.682, 1.194, 9.718], [4.099, 9.858, 13.666], [10.475, 8.774, 9.136], [2.315, 9.253, 11.064], [2.529, 9.743, 5.953], [4.341, 5.06, 10.134], [0.84, 8.974, 7.756], [9.375, 10.004, 9.433], [9.82, 1.981, 8.285], [0.315, 0.647, 6.265], [1.942, 10.426, 12.11], [5.934, 2.507, 5.859], [5.158, 8.145, 8.623], [5.43, 0.172, 14.08], [8.729, 5.792, 12.932], [3.238, 0.906, 9.276], [7.119, 2.901, 13.552], [5.305, 6.587, 8.241], [1.741, 1.454, 11.511], [7.894, 6.068, 7.76], [5.503, 4.158, 10.944], [7.062, 10.428, 5.813], [6.158, 3.017, 10.046], [6.581, 5.103, 5.701], [7.075, 1.338, 8.011], [5.059, 8.904, 5.576], [7.426, 7.683, 5.74], [5.484, 8.279, 10.158], [3.2, 8.092, 11.813], [6.447, 0.47, 10.435], [8.012, 6.122, 11.534], [0.003, 4.905, 6.288], [1.467, 10.311, 7.038], [2.9, 5.617, 6.082], [6.392, 8.9, 7.881], [5.436, 4.038, 6.166], [4.86, 3.606, 12.297], [5.156, 7.499, 13.291], [8.697, 1.78, 10.779], [0.161, 3.307, 6.135], [8.515, 2.015, 5.962], [6.474, 5.436, 11.381], [2.5, 7.873, 14.27], [0.647, 1.174, 10.358], [3.001, 1.906, 10.533], [9.224, 5.496, 14.476], [6.096, 1.527, 9.299], [7.073, 1.446, 6.392], [10.377, 5.223, 7.887], [4.625, 1.343, 8.59], [3.629, 8.592, 6.246], [8.771, 5.419, 10.248], [6.535, 8.962, 6.242], [9.963, 1.967, 6.665], [4.356, 5.309, 8.506], [1.478, 2.497, 12.634], [9.2, 5.596, 5.567], [5.538, 3.179, 13.731], [3.26, 9.928, 9.947], [3.751, 8.313, 13.405], [1.002, 8.598, 10.379], [1.372, 5.433, 5.614], [4.016, 4.548, 5.495], [2.956, 5.472, 7.708], [5.168, 4.098, 7.782], [2.117, 0.875, 8.111], [10.432, 6.434, 14.983], [3.246, 7.139, 5.674], [9.157, 5.873, 8.74], [6.676, 10.317, 13.096], [4.217, 7.426, 23.505], [2.577, 5.008, 14.808], [0.719, 10.241, 23.46], [6.232, 9.8, 19.33], [4.229, 9.272, 19.876], [0.719, 3.621, 21.97], [4.219, 8.872, 21.983], [8.384, 6.26, 18.433], [5.971, 5.036, 21.488], [2.245, 5.232, 19.356], [5.627, 5.254, 17.686], [9.621, 8.731, 17.626], [4.218, 3.62, 21.972], [9.468, 3.545, 17.41], [10.252, 0.669, 17.179], [5.971, 10.286, 21.498], [0.718, 4.986, 23.445], [7.716, 10.24, 23.46], [7.721, 4.987, 23.445], [2.469, 5.035, 21.489], [5.815, 8.351, 17.953], [3.196, 10.198, 17.804], [0.91, 9.76, 17.976], [7.716, 2.182, 23.501], [3.341, 6.812, 19.248], [7.716, 7.427, 23.504], [1.714, 2.411, 16.146], [5.968, 6.282, 23.075], [4.022, 4.751, 16.354], [4.216, 2.18, 23.503], [0.719, 8.874, 21.985], [3.268, 0.581, 19.666], [5.727, 3.641, 18.805], [2.469, 2.506, 21.688], [9.469, 7.76, 21.694], [7.718, 8.874, 21.984], [9.467, 10.286, 21.504], [3.796, 8.109, 17.913], [5.968, 7.759, 21.692], [2.468, 10.287, 21.501], [9.468, 6.281, 23.075], [9.467, 1.039, 23.084], [2.468, 6.282, 23.075], [0.663, 8.935, 19.788], [8.112, 3.084, 15.657], [0.718, 2.183, 23.5], [9.516, 7.753, 19.319], [5.968, 1.035, 23.082], [1.465, 1.062, 19.044], [9.339, 4.617, 19.16], [7.674, 8.203, 15.349], [7.057, 0.28, 17.899], [4.191, 3.051, 17.374], [2.138, 5.109, 17.352], [5.87, 10.304, 15.57], [9.467, 2.507, 21.69], [4.222, 10.238, 23.457], [5.257, 4.254, 14.857], [4.219, 4.986, 23.446], [3.989, 6.845, 16.341], [0.676, 3.63, 19.587], [6.719, 2.788, 17.059], [1.803, 6.698, 15.669], [9.469, 5.035, 21.488], [5.966, 2.507, 21.689], [7.717, 3.622, 21.971], [2.469, 7.761, 21.693], [3.992, 3.9, 19.84], [0.634, 2.376, 17.711], [2.468, 1.037, 23.083], [7.821, 8.77, 19.911], [0.718, 7.427, 23.504], [4.984, 6.947, 11.427], [7.724, 7.723, 11.592], [7.44, 1.399, 12.132], [9.768, 3.945, 14.515], [7.622, 3.724, 19.764], [9.586, 7.451, 9.012], [7.942, 5.336, 15.461], [1.793, 8.152, 17.102], [5.079, 1.296, 19.204], [8.27, 10.058, 16.332], [8.563, 1.303, 15.22], [1.299, 3.403, 14.426], [6.994, 6.789, 16.815], [4.883, 1.732, 14.164], [7.288, 9.216, 10.247], [5.221, 1.233, 16.966], [0.319, 6.164, 19.391], [7.008, 8.332, 13.534]]}, "structure_after_r2SCAN": {"cell_angstrom": [10.5, 10.5, 29.0], "elements": "O Si Si O Si Si O O O O O O O O Si Si O Si O O Si O Si O O O O O O O O O Si Si Si Si O Si O O O O O O O O O Si Si Si O O Si O Si Si Si O O Si O Si O O O O O O O O Si O O O O Hf O Hf Hf O O Hf O O Hf O O O O O O O O O Hf O O O O Hf Hf O Hf Hf Hf O O Hf O Hf O O Hf Hf Hf O Hf O Hf Hf O Hf O O O O O O O O O O O O Hf O O Hf O O Hf Hf O O Mg O Mg O O O O O O Lu O Lu Lu O Mg Lu O Mg", "tags": "001111010100100111101010100001111000001110011111100001000101111000001001212112212111211222221112121212211222212222211212111111122121111222211212111111111111111111", "positions_angstrom": [[3.792, 8.636, 7.882], [7.759, 6.128, 6.149], [9.673, 1.162, 9.701], [3.971, 9.454, 13.845], [10.461, 8.774, 9.121], [2.293, 9.238, 11.063], [2.529, 9.743, 5.953], [4.273, 5.018, 10.119], [0.84, 8.974, 7.756], [9.452, 10.036, 9.351], [9.82, 1.981, 8.285], [0.315, 0.647, 6.265], [1.972, 10.423, 12.114], [5.934, 2.507, 5.859], [5.158, 8.145, 8.623], [5.288, -0.112, 13.879], [8.56, 5.492, 12.945], [3.242, 0.889, 9.272], [6.933, 2.618, 13.537], [5.305, 6.587, 8.241], [1.751, 1.446, 11.5], [7.894, 6.068, 7.76], [5.442, 4.09, 10.913], [7.062, 10.428, 5.813], [6.144, 2.994, 10.018], [6.581, 5.103, 5.701], [7.075, 1.338, 8.011], [5.059, 8.904, 5.576], [7.426, 7.683, 5.74], [5.329, 8.185, 10.196], [3.084, 7.997, 11.798], [6.331, 0.481, 10.49], [7.944, 5.974, 11.537], [0.003, 4.905, 6.288], [1.467, 10.311, 7.038], [2.9, 5.617, 6.082], [6.392, 8.9, 7.881], [5.436, 4.038, 6.166], [4.768, 3.618, 12.271], [4.947, 7.121, 13.254], [8.627, 1.696, 10.743], [0.161, 3.307, 6.135], [8.515, 2.015, 5.962], [6.413, 5.352, 11.303], [2.29, 7.457, 14.209], [0.616, 1.208, 10.396], [2.996, 1.9, 10.517], [8.988, 5.1, 14.481], [6.093, 1.502, 9.292], [7.073, 1.446, 6.392], [10.377, 5.223, 7.887], [4.625, 1.343, 8.59], [3.629, 8.592, 6.246], [8.761, 5.385, 10.241], [6.535, 8.962, 6.242], [9.963, 1.967, 6.665], [4.356, 5.309, 8.506], [1.491, 2.49, 12.624], [9.2, 5.596, 5.567], [5.33, 2.84, 13.594], [3.261, 9.913, 9.961], [3.562, 7.967, 13.417], [0.979, 8.611, 10.378], [1.372, 5.433, 5.614], [4.016, 4.548, 5.495], [2.956, 5.472, 7.708], [5.168, 4.098, 7.782], [2.117, 0.875, 8.111], [10.235, 5.976, 15.01], [3.246, 7.139, 5.674], [9.157, 5.873, 8.74], [6.505, 9.861, 12.898], [3.952, 6.911, 23.53], [2.38, 4.592, 14.858], [0.455, 9.725, 23.486], [5.963, 9.31, 19.361], [3.96, 8.778, 19.902], [0.454, 3.105, 21.996], [3.955, 8.357, 22.008], [8.143, 5.802, 18.487], [5.706, 4.52, 21.514], [1.984, 4.749, 19.4], [5.399, 4.797, 17.708], [9.359, 8.283, 17.66], [3.953, 3.104, 21.998], [9.219, 3.13, 17.424], [9.984, 0.219, 17.206], [5.706, 9.77, 21.524], [0.453, 4.47, 23.471], [7.452, 9.724, 23.485], [7.456, 4.472, 23.471], [2.204, 4.519, 21.515], [5.518, 7.886, 17.97], [2.934, 9.713, 17.841], [0.652, 9.3, 17.994], [7.451, 1.667, 23.526], [3.108, 6.305, 19.306], [7.451, 6.911, 23.529], [1.445, 1.948, 16.165], [5.703, 5.767, 23.101], [3.774, 4.276, 16.415], [3.952, 1.665, 23.529], [0.454, 8.358, 22.011], [3.0, 0.096, 19.712], [5.49, 3.207, 18.87], [2.204, 1.99, 21.713], [9.204, 7.244, 21.719], [7.454, 8.358, 22.01], [9.202, 9.77, 21.529], [3.51, 7.623, 17.98], [5.703, 7.244, 21.718], [2.203, 9.771, 21.526], [9.203, 5.765, 23.101], [9.202, 0.523, 23.11], [2.203, 5.766, 23.101], [0.432, 8.465, 19.799], [7.835, 2.711, 15.71], [0.454, 1.667, 23.525], [9.271, 7.3, 19.352], [5.703, 0.519, 23.108], [1.219, 0.603, 19.04], [9.093, 4.156, 19.214], [7.378, 7.864, 15.452], [6.782, -0.238, 17.9], [3.959, 2.581, 17.444], [1.911, 4.619, 17.395], [5.838, 10.35, 15.372], [9.203, 1.992, 21.715], [3.958, 9.723, 23.482], [4.967, 3.578, 14.943], [3.955, 4.47, 23.471], [3.721, 6.385, 16.376], [0.411, 3.144, 19.614], [6.501, 2.327, 17.166], [1.626, 6.295, 15.647], [9.204, 4.519, 21.513], [5.702, 1.991, 21.714], [7.452, 3.106, 21.996], [2.204, 7.245, 21.718], [3.725, 3.405, 19.87], [0.363, 1.924, 17.726], [2.204, 0.521, 23.108], [7.552, 8.274, 19.932], [0.454, 6.911, 23.53], [4.774, 6.753, 11.348], [7.634, 7.549, 11.745], [7.401, 1.294, 12.115], [9.469, 3.541, 14.499], [7.386, 3.25, 19.806], [9.616, 7.424, 9.023], [7.683, 4.974, 15.452], [1.536, 7.684, 17.121], [4.821, 0.784, 19.266], [8.07, 9.726, 16.34], [8.42, 0.992, 15.213], [1.028, 3.059, 14.495], [6.766, 6.38, 16.907], [4.689, 1.344, 13.471], [6.789, 9.184, 10.975], [4.984, 0.782, 17.036], [0.072, 5.695, 19.451], [6.805, 7.88, 13.634]]}, "run_times": ["melt and quench of 2 cells with the learned potential PET-MAD, 64 runs (162 atoms): 2,270 to 4,951 s each on 4 vCPUs (AMD EPYC, Intel Xeon).", "r²SCAN relaxation, 128 runs (162 atoms): 87 to 965 s each on 16 vCPUs (AMD EPYC, Intel Xeon).", "HSE06 single point, 4 runs (162 atoms): 624 to 1,263 s each on 16 vCPUs (AMD EPYC, Intel Xeon)."]}